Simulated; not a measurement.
{"formula": "Y3RhTe", "space_group": "P2_1/m", "property": "plasma frequency and Fermi velocity", "method": {"name": "r²SCAN+rVV10", "program": "The DFT code and BoltzTraP2 26.3.1", "known_error": "In our tests on 28 metals, its plasma frequencies missed the measured ones by 13% in the median and were mostly too high, most of all in the magnets Fe and FeSn, at 1.7 and 2.6 times the measured."}, "notes": ["BoltzTraP2 interpolated the bands from 4148 irreducible k-points. The sums over the Fermi surface are at 300 K, without spin–orbit coupling. The plasma frequency is Drude's, unscreened. All electrons are taken to have one mean free path λ, which isn't calculated. Correlations that make electrons heavier are left out."], "values": {"plasma_frequency_eV": 2.25, "rms_fermi_velocity_1e5_m_per_s": 2.94, "resistivity_times_mean_free_path_1e-16_ohm_m2": 31.0, "lowest_plasma_frequency_eV": 1.86, "highest_plasma_frequency_eV": 2.64, "resistivity_times_mean_free_path_along_best_axis_1e-16_ohm_m2": 23.9, "resistivity_times_mean_free_path_along_worst_axis_1e-16_ohm_m2": 43.9}, "structure": {"cell": {"a": 8.533, "b": 3.87, "c": 8.696, "beta": 89.01}, "sites": [["Y", "2e", 0.092, 0.25, 0.145], ["Y", "2e", 0.665, 0.25, 0.1471], ["Y", "2e", 0.8349, 0.25, 0.5051], ["Rh", "2e", 0.109, 0.25, 0.7266], ["Te", "2e", 0.6131, 0.25, 0.7966]], "relaxed_in": "r²SCAN+rVV10", "starting_structure": "a calculated one from the Alexandria database"}, "ground_state": {"method": "r²SCAN+rVV10", "program": "dft", "energy_above_hull_meV_per_atom": 126, "magnetic_order": "none"}, "notes_on_the_results": {"notes": ["The plasma frequency is 2.64 eV at 7° from [101], 2.17 along b and 1.86 at 8° from [10−1], with a root mean square of 2.25. On their own k-mesh, these sums have 0.64 states per eV and atom at the Fermi level.", "The resistivity times λ is 23.9 × 10⁻¹⁶ Ω m² at 14° from [101], 31.2 along b and 43.9 at 15° from [10−1], with a harmonic mean of 31.0."]}, "run_times": {"this_property": ["r²SCAN+rVV10 single point with band energies, 11 runs (10 atoms, 160 k-points): from 11 s (bands at 320 k-points) to 95 s (bands at 1,383 k-points) on 16 vCPUs, summing to 7.2 min.", "BoltzTraP2, band interpolation and Boltzmann transport, 4 runs (10 atoms, 7 bands): from 3 s (80 irreducible k-points) to 11 s (1,464 irreducible k-points) on 4 vCPUs (AMD EPYC), summing to 21 s.", "BoltzTraP2, band interpolation and Boltzmann transport (10 atoms, 7 bands, 4,148 irreducible k-points): 46 s on 32 vCPUs (AMD EPYC).", "Together these used 2.3 vCPU-hours."]}}